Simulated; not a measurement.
{"formula": "K4ThO4", "space_group": "C2/m", "property": "refractive index and optical absorption", "method": {"name": "r²SCAN by independent particles, moved to HSE06's gap, without excitons, local fields, phonons or spin–orbit coupling", "program": "dft", "known_error": "In our tests on 54 crystals with direct gaps over 1.2 eV, it missed the refractive index measured below the gap by 3% on average, while Abbe numbers were about a quarter too high, and absorption near the edge was often only half the measured."}, "notes": ["The onsets share the error of HSE06's gap. In our tests on 150 semiconductors to which it gave 1 to 4 eV, HSE06 missed the measured gap by 0.3 eV on average, and was up to about 1 eV too narrow in ionic ones.", "The remaining notes are on the crystal's structure and ground state.", "The gap in r²SCAN is typically 20 to 30% too narrow, by our tests.", "With spin–orbit coupling a gap in r²SCAN is usually too narrow, so it needn't be nearer the real one than the gap without."], "caution": "Some of these results are doubtful; see the notes after them.", "structure": {"cell": {"a": 12.825, "b": 3.754, "c": 9.069, "beta": 120.63}, "sites": [["K", "4i", 0.2082, 0, 0.823], ["K", "4i", 0.373, 0, 0.5965], ["Th", "2a", 0, 0, 0], ["O", "4i", 0.1795, 0, 0.2561], ["O", "4i", 0.4317, 0, 0.096]], "relaxed_in": "r²SCAN", "starting_structure": "a calculated one from the Alexandria database"}, "values": {"refractive_index_at_long_wavelengths": 1.73, "electronic_permittivity": 2.98, "refractive_index_at_589_nm": 1.78, "refractive_index_at_589_nm_by_polarisation": {"at 29° from a": 1.75, "along b": 1.77, "at 60° from c": 1.81}, "birefringence_at_long_wavelengths": 0.047, "birefringence_at_589_nm": 0.063, "abbe_number": null, "onset_of_direct_absorption_at_1_per_μm_eV": 2.79, "onset_above_band_gap_eV": 0.2, "onset_of_direct_absorption_at_10_per_μm_eV": 4.43, "direct_absorption_at_589_nm_per_μm": 0, "efficiency_of_an_ideal_solar_cell_0.5_μm_thick_by_direct_absorption_percent": 6.3}, "ground_state": {"method": "r²SCAN", "program": "dft", "energy_above_hull_meV_per_atom": 25, "magnetic_order": "none"}, "notes_on_the_results": {"notes": ["Every transition is moved up by 0.88 eV, which makes the least direct gap 2.74 eV, as in HSE06. The band gap in HSE06 is 2.59 eV, and without phonons nothing is absorbed between the two.", "The transition across r²SCAN's least direct gap, at Γ, is weak: its Kane energy 2|p|²/m is 0.24 eV, as a mean over polarisations. No transition at that point up to 3.0 eV higher has a mean Kane energy of 1 eV.", "Some polarisation reaches 1 per μm at 2.75 eV, and at 3.44 eV all of them do, a spread of 0.69 eV. The first polarisation lies at 58° from c and the last at 15° from c, 73° apart.", "Up to 10 eV, the mean ε₂, smoothed by 0.1 eV, has peaks of 0.71 at 3.8 eV, 1.9 at 6.7 eV and 3.3 at 8.1 eV.", "The mean index rises by 0.0527 from 656 to 486 nm, for an Abbe number of 14.7, which doesn't count, since the crystal absorbs at or near those wavelengths.", "Sunlight (AM1.5G) offers 5.1 mA/cm² above the band gap of 2.59 eV, of which a film 500 nm thick on a mirror, with no reflection at its front, absorbs 3.0 by direct transitions. With only the radiative loss of a perfect absorber with that gap, a film's efficiency would be 6.3%.", "Spin–orbit coupling, which is left out, narrows the least direct gap by 0.11 eV, and may move the onsets by as much."]}, "run_times": {"this_property": ["HSE06 single point with band energies (9 atoms, 54 k-points, bands at 4 k-points): 14 s on 16 vCPUs (AMD EPYC).", "r²SCAN single point with independent-particle optics (9 atoms, 108 k-points, 85 bands, k·p interpolation between the k-points): 51 s on 4 vCPUs (Intel Xeon).", "r²SCAN single point with independent-particle optics (9 atoms, 108 k-points, 1 k-point for the optics, 28 empty bands): 19 s on 4 vCPUs (Intel Xeon).", "Together these used 8.4 vCPU-minutes."]}}